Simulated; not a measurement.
{"formula": "LaZn3Sb3", "space_group": "P6_3/mmc", "property": "electric field gradients and quadrupole couplings", "method": {"name": "r²SCAN+rVV10", "program": "dft", "known_error": "In our tests on 74 crystals, 83 quadrupole couplings of various elements lay typically 10% from the measured ones, and within 25% four times in five, though small ones can be far off."}, "notes": ["The gradients are for atoms at rest. Vzz is the tensor's principal value of largest size. A coupling is the size of eQVzz/h, for the isotope's tabulated quadrupole moment Q (Stone, IAEA, INDC(NDS)-0833, 2021). A site's number counts its element's sites in the structure's order.", "Spin–orbit coupling is left out, which can move the gradients at and beside Sb. In our tests it moved some heavy elements' by next to nothing, and Bi's in Bi₂Se₃ by over half.", "The remaining notes are on the crystal's structure and ground state.", "With spin–orbit coupling a gap in r²SCAN+rVV10 is usually too narrow, so it needn't be nearer the real one than the gap without."], "caution": "The crystal's structure or ground state is in some doubt; see the notes after the results.", "values": {"sites": {"La": {"Vzz_1e21_V_per_m2": 4.12, "asymmetry": 0.0, "isotope": "139La", "quadrupole_coupling_size_MHz": 20.5, "highest_NQR_line_MHz": 4.39}, "Zn1": {"Vzz_1e21_V_per_m2": 12.3, "asymmetry": 0.0, "isotope": "67Zn", "quadrupole_coupling_size_MHz": 36.4, "highest_NQR_line_MHz": 10.9}, "Zn2": {"Vzz_1e21_V_per_m2": -0.101, "asymmetry": 0.0, "isotope": "67Zn", "quadrupole_coupling_size_MHz": 0.297, "highest_NQR_line_MHz": 0.089}, "Sb1": {"Vzz_1e21_V_per_m2": 9.37, "asymmetry": 0.0, "Vzz_axis": "along c (towards a neighbouring Zn)", "isotope": "121Sb", "quadrupole_coupling_size_MHz": 123, "highest_NQR_line_MHz": 36.9}, "Sb2": {"Vzz_1e21_V_per_m2": -8.52, "asymmetry": 0.0, "Vzz_axis": "along c", "isotope": "121Sb", "quadrupole_coupling_size_MHz": 112, "highest_NQR_line_MHz": 33.6}}}, "structure": {"cell": {"a": 4.463, "c": 21.882}, "sites": [["La", "2a", 0, 0, 0], ["Zn", "2c", "1/3", "2/3", 0.25], ["Zn", "4f", "1/3", "2/3", 0.6275], ["Sb", "2d", "1/3", "2/3", 0.75], ["Sb", "4f", "1/3", "2/3", 0.0896]], "relaxed_in": "r²SCAN+rVV10", "starting_structure": "a guess, made by putting other elements into another crystal's structure, and relaxing or resizing it with learned potentials"}, "ground_state": {"method": "r²SCAN+rVV10", "program": "dft", "energy_above_hull_meV_per_atom": 39, "magnetic_order": "none"}, "notes_on_the_results": {"notes": ["By Löwdin's projections, Sb1's p orbital along the axis of Vzz holds 1.50 electrons, and the two across it 1.51 each on average; Sb2's p orbital along the axis of Vzz holds 1.45 electrons, and the two across it 1.40 each on average. These counts move charge from anions to cations, so they compare only between sites with like neighbours, and to about 0.03 electron. In our tests an imbalance of under 0.2 electron followed the gradient poorly.", "The remaining notes are on the crystal's structure and ground state.", "Another structure of this formula, one built by analogy with a form of LaZn₃As₃, in space group Pnma, lies 21 meV per atom below the crystal.", "In r²SCAN+rVV10, a gap as narrow as this crystal's is often half the real one, or less.", "Spin–orbit coupling takes the ground state's density of states at the Fermi level from 0.00 to 0.04 per eV per atom."]}, "run_times": {"this_property": ["r²SCAN+rVV10 single point with electric field gradients (14 atoms, 162 k-points): 25 s on 4 vCPUs (AMD EPYC).", "r²SCAN+rVV10 single point (14 atoms, 162 k-points): 27 s on 4 vCPUs (AMD EPYC).", "Together these used 3.5 vCPU-minutes."]}}